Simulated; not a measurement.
{"formula": "Ca2SnI6", "space_group": "P-31m", "property": "one free layer's structure and bands, and the energy to peel it off the crystal", "method": {"name": "r²SCAN+rVV10, with HSE06 for the gap that is marked so", "program": "dft", "known_error": "In our tests its exfoliation energies lay within the wide scatter of measurements for three crystals and 35% under the one measurement for a fourth, the gaps of 11 monolayers were on average a fifth narrower than tunnelling spectra give on a substrate (which itself narrows them), and the ionisation energies of three dichalcogenides were within 0.15 eV of the usual values on a substrate, so that with the narrow gaps their affinities came out 0.4 to 0.6 eV too large, while wide-gap BN's ionisation energy was 1.5 eV too small. Those tests were all without HSE06."}, "notes": ["The layer's other figures leave out spin–orbit coupling.", "The shortest contact between the crystal's layers is I–I.", "The layer was relaxed with about 14 Å of vacuum between its images, keeping its symmetry, and wasn't tested for distortions or unstable vibrations. Its cell is converged to about 0.3% by its stress, with any steps made between relaxations in fixed cells.", "The space group and the ground state are the bulk crystal's, as are the sizes of the errors in the later notes, though their warnings about the method hold for the layer too.", "The remaining notes are on the crystal's structure and ground state.", "The gap of a halide in r²SCAN+rVV10 is typically 25 to 35% too narrow, by our tests.", "With spin–orbit coupling a gap in r²SCAN+rVV10 is usually too narrow, so it needn't be nearer the real one than the gap without."], "caution": "Some of these results are doubtful; see the notes after them.", "values": {"exfoliation_energy_meV_per_Å2": 10.8, "exfoliation_energy_meV_per_atom": 63, "layer_band_gap_eV": 3.45, "layer_gap_is_direct": null, "layer_least_direct_gap_eV": 3.53, "layer_least_direct_gap_at": "Γ", "layer_band_gap_hse06_eV": 3.84, "layer_band_gap_with_spin_orbit_eV": 3.3, "layer_ionisation_energy_eV": 6.27, "layer_electron_affinity_eV": 2.81, "layer_magnetic_order": "none", "layer_thickness_between_outermost_nuclei_Å": 3.58, "layer_strain_when_freed_percent": 0.0, "layer_spacing_in_the_crystal_Å": 6.96, "shortest_contact_between_layers_Å": 4.22}, "structure": {"free_layer": {"layer_group_in_its_standard_setting": "p-31m", "cell": {"a": 7.774, "b": 7.774, "gamma": 120.0}, "columns": ["element", "x", "y", "height_Å"], "atoms": [["Ca", 0.3333, 0.6667, 0.0], ["Ca", 0.6667, 0.3333, 0.0], ["Sn", 0.0, 0.0, 0.0], ["I", 0.0, 0.3386, -1.789], ["I", 0.3386, 0.0, -1.789], ["I", 0.6614, 0.6614, -1.789], ["I", 0.0, 0.6614, 1.789], ["I", 0.3386, 0.3386, 1.789], ["I", 0.6614, 0.0, 1.789]], "relaxed_in": "r²SCAN+rVV10"}, "bulk_crystal": {"cell": {"a": 7.774, "c": 6.957}, "sites": [["Ca", "2c", "1/3", "2/3", 0], ["Sn", "1a", 0, 0, 0], ["I", "6k", 0.3384, 0, 0.2565]], "relaxed_in": "r²SCAN+rVV10", "starting_structure": "a calculated one from the Alexandria database"}}, "ground_state": {"method": "r²SCAN+rVV10", "program": "dft", "energy_above_hull_meV_per_atom": 0, "magnetic_order": "none"}, "notes_on_the_results": {"notes": ["The layer's gap comes out indirect, with its valence top at a point 0.4 of the way from Γ to M and its conduction bottom at Γ, but by under 0.1 eV, too little for the method to settle.", "In HSE06, by the DFT code, at the same positions and without spin–orbit coupling, the layer's gap is 3.84 eV, direct or nearly so. The crystal's gap in HSE06 is 3.46 eV.", "In the DFT code's r²SCAN+rVV10, the layer's gap is 3.30 eV with spin–orbit coupling and 3.45 eV without."]}, "run_times": {"this_property": ["r²SCAN+rVV10 single point, 8 runs (9 atoms): from 9 s (36 k-points) to 19 s (12 k-points, cell with vacuum) on 4 vCPUs (Intel Xeon), summing to 94 s.", "r²SCAN+rVV10 relaxation in a fixed cell (9 atoms, 9 k-points, cell with vacuum, 3 steps): 14 s on 4 vCPUs (Intel Xeon).", "r²SCAN+rVV10 single point with band energies, 4 runs (9 atoms, 9 k-points, cell with vacuum): from 9 s (bands at 19 k-points) to 23 s (bands at 31 k-points) on 16 vCPUs, summing to 54 s.", "HSE06 single point with band energies (9 atoms, 12 k-points, bands at 3 k-points, cell with vacuum): 48 s on 32 vCPUs (Intel Xeon).", "HSE06 single point with band energies (9 atoms, 3×3×3 k-mesh, bands at 2 k-points): 32 s on 16 vCPUs (Intel Xeon).", "r²SCAN+rVV10+SOC single point with band energies, 2 runs (9 atoms, 12 k-points, cell with vacuum): 33 s (with a search for the band edges over many further k-points) and 42 s (bands at 10 k-points) on 16 vCPUs (Intel Xeon).", "Together these used 76 vCPU-minutes."]}}